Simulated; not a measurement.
{"formula": "PbBi2S4", "space_group": "Pnma", "property": "the elastic constants, and the bulk, shear and Young's moduli", "method": {"name": "small strains, starting from the crystal as relaxed in r²SCAN", "program": "our DFT code", "run_in": "r²SCAN", "as_run": ["Our DFT code strained the relaxed crystal, in r²SCAN."], "by_quantity": ["bulk modulus: r²SCAN, Hill's mean"], "in_general": "The cell is strained slightly along each independent direction, its atoms are relaxed, and the elastic constants are read from the stresses, in the ground state's own method and magnetic order. The moduli are Hill's means for a dense polycrystal at 0 K. They say how a perfect crystal gives at first, and nothing of when it yields or breaks. Our DFT code, VASP or ABINIT gives the forces and stresses, and our own scripts fit the constants to them. Outside our DFT code they also relax the atoms, and they correct VASP's stress for its cutoff."}, "notes": ["Our DFT code strained the relaxed crystal, in r²SCAN."], "structure": {"cell": {"a": 12.212, "b": 4.052, "c": 14.76}, "sites": [["Pb", "4c", 0.2273, 0.25, 0.1625], ["Bi", "4c", 0.0762, 0.25, 0.897], ["Bi", "4c", 0.0737, 0.25, 0.3919], ["S", "4c", 0.0037, 0.25, 0.2128], ["S", "4c", 0.0727, 0.25, 0.5868], ["S", "4c", 0.2763, 0.25, 0.8075], ["S", "4c", 0.3606, 0.25, 0.523]], "relaxed_in": "r²SCAN", "starting_structure": "a measured one from the Crystallography Open Database"}, "values": {"bulk_modulus_in_GPa": 34, "shear_modulus_in_GPa": 19, "Young's_modulus_in_GPa": 49}, "notes_on_the_results": {"notes": ["Elastic constants in GPa (atoms relaxed under strains of about 1%, x along a and y in the plane of a and b): C₁₁ = 42.6, C₁₂ = 20.2, C₁₃ = 5.2, C₂₂ = 95.3, C₂₃ = 35.9, C₃₃ = 80.2, C₄₄ = 31.3, C₅₅ = 11.6, C₆₆ = 12.2.", "A polycrystal, by Hill's mean: bulk modulus 33.9 GPa, shear modulus 19.4 GPa, Young's modulus 48.9 GPa, Poisson's ratio 0.26."]}, "run_times": {"this_calculation": ["Our DFT code, r²SCAN relaxation in a fixed cell for the elastic constants, 7 runs (28 atoms, 24 k-points): from 32 s (6 steps) to 75 s (8 steps) on 16 vCPUs, summing to 5.6 min."]}}